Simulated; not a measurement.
{"formula": "YRhAl", "space_group": "Pnma", "property": "Bader charges", "method": {"name": "r²SCAN, with Bader's analysis of the density", "program": "our DFT code", "known_error": "In our tests on over 100 crystals, our DFT code's and VASP's mean charges of an element differed by 0.01 e in the median, and by about 0.3 e at most, in perchlorates, where our DFT code's match a calculation with all the electrons."}, "notes": ["A Bader charge is not an oxidation state: in a salt it's usually smaller, and in an alloy it also counts how the atoms share the space.", "Our own script averages the atoms' charges, and gives any maximum of the density on a bond between two like atoms of a non-metal or metalloid to those atoms.", "Electrons between the atoms, as in an electride, count as an atom's unless the density has a maximum there."], "caution": "The crystal's structure or ground state is in some doubt; see the notes after the results.", "values": {"mean_charges_e": {"Y": 1.63, "Rh": -2.78, "Al": 1.15}, "mean_basin_volumes_Å3": {"Y": 15.2, "Rh": 30.7, "Al": 11.3}}, "structure": {"cell": {"a": 6.853, "b": 4.214, "c": 7.92}, "sites": [["Y", "4c", 0.0353, 0.25, 0.1802], ["Rh", "4c", 0.2675, 0.25, 0.8802], ["Al", "4c", 0.1366, 0.25, 0.5602]], "relaxed_in": "r²SCAN", "starting_structure": "a calculated one from the Alexandria database"}, "ground_state": {"method": "r²SCAN", "program": "our DFT code", "energy_above_hull_meV_per_atom": 0, "magnetic_order": "none"}, "notes_on_the_results": {"notes": ["The remaining notes are on the crystal's structure and ground state.", "Learned potentials relaxed some other structures of this formula and put them higher, and DFT didn't calculate them, so one may still be lower."]}, "run_times": {"this_property": ["Our DFT code, r²SCAN single point with Bader charges (12 atoms, 400 k-points): 11 s on 16 vCPUs (AMD EPYC)."]}}